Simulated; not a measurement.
{"formula": "Ca2Ag3F8", "space_group": "C2/m", "property": "relaxed structure and formation energy", "method": {"name": "r²SCAN", "program": "dft", "known_error": "On oxides and halides in our tests, it missed measured formation enthalpies by 0.07 eV per atom and volumes by 1% on average. Its competing phases and elements may have used any of our builds. Put on one zero, their energies agreed within 0.13 meV per atom in nine of ten, but about one magnetic run in fifty ended in another state."}, "notes": ["The hull is built from a list of measured and predicted phases of these elements, in the same method. Most of those were relaxed by a learned potential and then loosely by DFT, which in a few left the potential's cell as it was.", "In our tests the cohesive energies of 22 transition metals missed by 0.4 eV per atom on average, and a compound carries its elements' errors in proportion.", "The states at the Fermi level are averaged over about 0.1 eV.", "A label such as Ag1 counts that element's sites, in the structure's order.", "The formation energy is relative to fcc Ag, fcc Ca and F₂ molecules.", "Our list of phases has no other structure of this formula, so none was compared.", "Without a U, r²SCAN can turn an insulating oxide or halide with moments into a metal.", "r²SCAN can give a metal moments that are too large, or that the real one lacks, and can choose the wrong order."], "caution": "Some of these results are doubtful; see the notes after them.", "structure": {"cell": {"a": 11.697, "b": 8.147, "c": 3.794, "beta": 97.08}, "sites": [["Ag", "2a", 0, 0, 0], ["Ag", "4h", 0, 0.2682, 0.5], ["Ca", "4i", 0.2665, 0, 0.9969], ["F", "4i", 0.1444, 0, 0.4548], ["F", "4i", 0.3782, 0, 0.5459], ["F", "8j", 0.1335, 0.2474, 0.9496]], "relaxed_in": "r²SCAN", "before_relaxation": {"source": "a calculated one from the Alexandria database", "space_group": "C2/m", "cell": {"a": 12.084, "b": 8.28, "c": 3.872, "beta": 99.46}, "sites": [["Ag", "2a", 0, 0, 0], ["Ag", "4h", 0, 0.2705, 0.5], ["Ca", "4i", 0.2674, 0, 0.9904], ["F", "4i", 0.1473, 0, 0.4315], ["F", "4i", 0.3776, 0, 0.5551], ["F", "8j", 0.137, 0.2472, 0.9373]]}}, "values": {"formation_energy_eV_per_atom": -2.534, "energy_above_hull_meV_per_atom": 93, "cohesive_energy_eV_per_atom": 4.06, "band_gap_eV": 0.0, "states_at_fermi_level_per_eV_per_atom": 0.53, "unenhanced_sommerfeld_coefficient_mJ_per_K2_per_mol_of_atoms": 1.25, "density_g_per_cm3": 5.14, "volume_Å3_per_atom": 13.8, "magnetic_order": "ferromagnetic", "kind_of_order_is_decided_in_this_method": false, "net_moment_μB_per_formula_unit": 1.0, "dimensions_of_bonding": 3, "is_polar": false, "nearest_neighbours_Å": {"Ag–F": 2.17, "Ca–F": 2.28}, "neighbours": {"Ag1": "8 F (2 at 2.26, 4 at 2.57 and 2 at 2.83 Å, the nearest two 180° apart) and 4 Ag at 2.89 Å [distorted AgF₈ cube]", "Ag2": "8 F (4 at 2.17 to 2.38 and 4 at 2.76 to 2.78 Å) and 2 Ag at 2.89 Å [distorted AgF₈ cube]", "Ca": "8 F at 2.28 to 2.54 Å [CaF₈ cube]", "F1": "4 Ag (1 at 2.26, 2 at 2.78 and 1 at 2.83 Å) and 2 Ca at 2.36 and 2.38 Å", "F2": "2 Ca at 2.28 and 2.32 Å and 2 Ag at 2.38 Å", "F3": "3 Ag (1 at 2.17, 1 at 2.57 and 1 at 2.76 Å) and 2 Ca at 2.36 and 2.54 Å"}, "shortest_distances_of_other_pairs_Å": {"Ag–Ca": 3.12, "Ca–Ca": 3.79}, "lowest_mixture_of_other_formulas": [{"formula": "CaAgF4", "space_group": "I4/mcm", "share_of_atoms": 0.462, "formation_energy_eV_per_atom": -2.798, "structure_is_by_analogy": true}, {"formula": "AgF", "space_group": "P6_3/mmc", "share_of_atoms": 0.308, "formation_energy_eV_per_atom": -1.159, "structure_is_from": "our own calculations"}, {"formula": "CaF2", "space_group": "Fm-3m", "share_of_atoms": 0.231, "formation_energy_eV_per_atom": -4.245, "structure_is_from": "the Materials Project"}], "energy_above_that_mixture_meV_per_atom": 93}, "notes_on_the_results": {"notes": ["DFT reaches this structure both by itself and after a learned potential has taken the relaxation's first steps. No distortion of lower symmetry was looked for, except any that an order of spins or orbitals brings, so the crystal may be unstable against one.", "Through its 8 F, Ag1 shares faces with 4 Ag and 2 Ca, edges with 2 Ag, and corners with 8 Ca. Through its 8 F, Ag2 shares faces with 2 Ag, and edges with 4 Ag and 8 Ca. Through its 8 F, Ca shares a face with 1 Ag, edges with 8 Ag and 4 Ca, and corners with 4 Ag.", "The AgF in the mixture lies 20 meV per atom below a measured form, which is in space group Fm-3m (COD 9008598).", "The magnetic order is undecided, since the lowest states are too close to rank with confidence."]}, "run_times": {"relaxation_and_ground_state": ["The learned potential PET-MAD, first guess at the structure, which DFT may not use (13 atoms): 14 s on 4 vCPUs (AMD EPYC).", "r²SCAN single point, 7 runs (13 atoms): from 10 s (112 k-points, light settings) to 25 s (112 k-points, spin-polarised, light settings) on 4 vCPUs (AMD EPYC), summing to 1.9 min.", "r²SCAN single point, 8 runs (spin-polarised): from 9 s (13 atoms, 128 k-points, light settings) to 32 s (26 atoms, 252 k-points) on 16 vCPUs (AMD EPYC), summing to 2.1 min.", "r²SCAN relaxation, 2 runs (13 atoms, spin-polarised): 15 s (84 k-points, 6 steps) and 38 s (240 k-points, 11 steps) on 16 vCPUs (AMD EPYC).", "r²SCAN single point with band energies, 2 runs (13 atoms, 504 k-points, spin-polarised): 22 s (bands at 10 k-points) and 36 s (bands at 378 k-points) on 16 vCPUs (AMD EPYC).", "Together these used 71 vCPU-minutes."]}}